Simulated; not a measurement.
{"formula": "La3Mn4AmO12", "space_group": "Pm", "property": "band gap", "method": {"name": "HSE06, without phonons or spin–orbit coupling", "program": "our DFT code", "known_error": "We have no test on such magnets, and in our tests on four magnetic dioxides of actinides HSE06 missed the measured gap by 0.3 eV on average."}, "notes": ["The least direct gap is taken within one spin.", "With americium this gap may depend on the code: in our one test, of its diiodide, VASP's was 0.4 eV narrower than our DFT code's.", "HSE06's band edges were sought on its k-mesh, at points where the ground state's bands lie at or near their edges, and where its own levels pointed to a narrower gap. So a place that symmetry doesn't fix is usually taken from those bands, and is only rough.", "HSE06 can hold up moments and open a false gap in a compound that is really a metal, as many with one d electron or a mixed valence are.", "HSE06 with spin–orbit coupling isn't set up here for magnets.", "Spin–orbit coupling, which is left out, splits a partly filled f shell, and may change this gap markedly.", "Coordinates of k are in the reciprocal axes of the conventional cell.", "The remaining notes are on the crystal's structure and ground state.", "Nearly all the compounds of Am from which the hull is built are copies of like elements' compounds, so a missing competing phase is likelier than usual.", "A partly filled 5f shell has several states in r²SCAN, and a calculation can end in one that is up to 0.1 eV per atom above the lowest, with another gap and another ranking of the magnetic orders. In our tests against measurement, r²SCAN bound trivalent americium too weakly, by about 0.8 eV for each Am atom, and tetravalent by 0.4. So it can make americium divalent where it really isn't.", "The ground state's moments on americium are the spins alone, without the orbital moments that spin–orbit coupling brings. In trivalent americium, the usual kind, the orbital moment cancels the spin, so americium may really have no moment.", "r²SCAN puts the filled 5f levels of americium too high and the empty ones too low, which can close a gap, and then makes its magnetic order unreliable.", "r²SCAN+U can choose the wrong magnetic order, or give one to a crystal that really has none."], "caution": "The crystal's structure or ground state is in some doubt; see the notes after the results.", "structure": {"cell": {"a": 5.503, "b": 7.816, "c": 5.621, "beta": 90.56}, "sites": [["La", "1a", 0, 0, 0], ["La", "1a", 0.485, 0, 0.4995], ["La", "1b", 0.4997, 0.5, 0.5814], ["Mn", "2c", 0.4922, 0.2519, 0.0407], ["Mn", "2c", 0.9927, 0.2514, 0.5411], ["Am", "1b", 0.9864, 0.5, 0.0878], ["O", "1a", 0.5628, 0, 0.0533], ["O", "1a", 0.9207, 0, 0.5543], ["O", "1b", 0.0627, 0.5, 0.5228], ["O", "1b", 0.4083, 0.5, 0.0242], ["O", "2c", 0.2096, 0.2157, 0.2426], ["O", "2c", 0.2786, 0.2114, 0.744], ["O", "2c", 0.7087, 0.2889, 0.3351], ["O", "2c", 0.7786, 0.2924, 0.8432]], "relaxed_in": "r²SCAN+U (U = 1.7 eV on Mn)", "starting_structure": "a guess, made by putting other elements into another crystal's structure, with its cell estimated from like compounds, by learned potentials and a fit to DFT's volumes"}, "values": {"band_gap_eV": 0.23, "gap_type": "indirect", "valence_top_at": "near k = (0.24, 0, 0.13)", "conduction_bottom_at": "Γ", "least_direct_gap_eV": 0.4, "least_direct_gap_at": "near k = (0.08, 0, 0.08)", "band_gap_with_spin_orbit_eV": null, "sizes_of_the_largest_moments_within_atomic_spheres_μB": {"Am": 5.44, "Mn": 3.41}}, "ground_state": {"method": "r²SCAN+U", "program": "our DFT code", "energy_above_hull_meV_per_atom": 10, "band_gap_eV": 0.0, "band_gap_with_spin_orbit_eV": 0.0, "magnetic_order": "ferrimagnetic", "kind_of_order_is_decided_in_this_method": false}, "notes_on_the_results": {"notes": ["Both edges belong to the majority spin.", "The remaining notes are on the crystal's structure and ground state.", "The magnetic order is undecided, since the lowest states are too close to rank with confidence.", "The crystal comes out as a metal with its U, which suits insulators: a U favours moments, and an order of charges or orbitals that would open a gap can be missed."]}, "run_times": {"this_property": ["Our DFT code, HSE06 single point with band energies, 5 runs (20 atoms, 64 k-points, spin-polarised): from 22 min (bands at 1 k-point) to 32 min (bands at 11 k-points) on 16 vCPUs (Intel Xeon), summing to 2.3 h.", "Our DFT code, PBEsol+U single point, 2 runs (20 atoms, 12 k-points, spin-polarised): 43 to 57 s each on 4 vCPUs (Intel Xeon).", "Our DFT code, PBEsol+U search for the lowest filling of the orbitals (20 atoms, 12 k-points, spin-polarised, light settings): 3.5 min on 4 vCPUs (Intel Xeon).", "Together these used 37 vCPU-hours."]}}